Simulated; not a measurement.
{"formula": "Ba3Ge4", "space_group": "P4_2/mnm", "property": "band gap under pressure", "method": {"name": "r²SCAN, from cells of slightly less and more volume with the shape and atoms relaxed, at 0 K", "program": "dft", "known_error": "In our tests of r²SCAN on nine mostly stiff crystals without moments, the gap's dE/d ln V was on average 1.0 eV from the measured one and its dE/dP 7 meV per GPa, though a soft crystal's error per GPa can be many times that."}, "caution": "Some of these results are doubtful; see the notes after them.", "structure": {"cell": {"a": 8.642, "c": 12.122}, "sites": [["Ba", "4d", 0, 0.5, 0.25], ["Ba", "4e", 0, 0, 0.1698], ["Ba", "4f", 0.3385, 0.3385, 0], ["Ge", "8i", 0.0921, 0.698, 0], ["Ge", "8j", 0.1984, 0.1984, 0.3505]], "relaxed_in": "r²SCAN", "starting_structure": "a calculated one from the Materials Project"}, "values": {"gap_slope_with_pressure_meV_per_GPa": null, "gap_slope_with_log_volume_eV": null, "least_direct_gap_slope_with_log_volume_eV": 2.02, "hydrostatic_bulk_modulus_GPa": 33.9}, "ground_state": {"method": "r²SCAN", "program": "dft", "energy_above_hull_meV_per_atom": 0, "band_gap_eV": 0.14, "magnetic_order": "none"}, "notes_on_the_results": {"notes": ["With 1% less and more volume (steps of 0.01 in ln V), and the shape and atoms relaxed, the pressure changes by +0.35 and −0.33 GPa, which is a bulk modulus of 33.9 GPa. Each 1% of volume changes a by 0.37% and c by 0.27%.", "The r²SCAN gap changes by −27 meV when squeezed and by +16 meV when stretched. Those make no single slope, as the top of the valence bands moves to another k-point when stretched. The squeezed side alone gives a dE/d ln V of 2.66 eV and the stretched side 1.63, and neither counts as a result.", "The least direct gap changes by −20 meV when squeezed and by +20 meV when stretched, so its dE/d ln V is 2.02 eV and its dE/dP is −59.4 meV per GPa.", "The remaining notes are on the crystal's structure and ground state.", "In r²SCAN, a gap as narrow as this crystal's is often half the real one, or less."]}, "run_times": {"this_property": ["r²SCAN relaxation in a fixed cell, 5 runs (28 atoms, 75 k-points): from 27 s (3 steps) to 74 s (5 steps) on 16 vCPUs (Intel Xeon), summing to 3.6 min.", "r²SCAN single point with band energies, 3 runs (28 atoms, 36 k-points, bands at 43 k-points): 33 to 43 s each on 16 vCPUs (Intel Xeon), summing to 1.9 min.", "Together these used 88 vCPU-minutes."]}}